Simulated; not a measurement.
{"fragment": "SiH3SiH2", "formula": "Si2H5", "covered_by": "I*, 6 in the cell, or 5.3 a nm²", "face": "Mo(110)", "about": "Part of a network of reactions for the thermal atomic layer deposition of Mo on itself. The slab was cut from the crystal at rev-vdW-DF2's lattice (a = 3.149 Å), and is 6.7 Å thick, with its lowest 50% of atoms held. In rev-vdW-DF2's tests of this slab with Cl, CO and an adatom, a finer k-mesh than the energies' moved an energy of adsorption by up to 0.03 eV (1.5%), a wider cell (where the site was the same) by 0.02 eV (0.8%), and more held layers by 0.02 eV (0.9%), where the percentages are of those energies' mean size. ", "method": "Plane-wave PAW DFT in our DFT code. rev-vdW-DF2 made the structures and vibrations, from starts that learned potentials proposed, and r²SCAN+rVV10, optB88-vdW and RPBE are single points on those structures. optB88-vdW is close kin to rev-vdW-DF2, so their agreement shows little. RPBE has no dispersion, so it binds large fragments too weakly, to the slab and to each other. A star marks what is adsorbed. Energies are electronic, with no zero-point energy unless they say so. PET-MAD ran with D3 dispersion. The slab is Mo64, with its lowest 32 atoms held, in a cell of 1.12 nm² by 25 Å, with a dipole correction. Its k-mesh is 2×2 shifted for structures and 3×3 for energies, which are extrapolated from a Gaussian smearing of 0.2 eV. Each energy had a search for lower electronic states. rev-vdW-DF2's also tested for a magnet, and the other methods have spin only where it found one. In a bond or a structure the slab's atoms are marked (s) and the layer's (l), and z is from the slab's highest atom under the layer alone. Atoms count as bonded within 1.22 times the sum of their covalent radii plus 0.1 Å, and hollows of different stacking aren't told apart. Wavenumbers are with the slab held still, so by the reduced mass the stretch of a bond to one of its atoms is too low, by up to about half where that atom is much the lighter. The layer is held still too, so the stretch of a heavy atom's bond to one of its light atoms can be several times too low. The layer's copies are spectators, and whatever the equation names is added to them. Every structure has that same count, which stay whole on the slab but are arranged anew, and its energy is taken against the layer alone, as its own search arranged it, which needn't be the lowest way. What is added can squeeze the spectators into the rest of a small cell, which can cost more than on a wide face at this coverage. Only a metal atom that is added, bare or in a complex, may bond to spectators, and not if one of its ligands is their like. Any other bond to one counts as another species, and so as another step. Whether such a layer would form, or last at a process's temperature, isn't tested here.", "the_layer_alone_in_rev-vdW-DF2": {"copies_by_their_bonds": {"I to 3 Mo": 6}}, "known_errors": ["Against 9 binding energies of H, O and small molecules on Ru, Rh and Ir, derived from measurements, the mean absolute error was 0.33 eV (29% of the mean size) in rev-vdW-DF2, 0.49 (43%) in r²SCAN+rVV10, 0.33 (29%) in optB88-vdW and 0.29 (25%) in RPBE. In rev-vdW-DF2, all of them were too strong. RPBE's error is mostly that of NH₃ and two alkanes, which it binds too weakly or not at all. In rev-vdW-DF2, 7 differences between them of over 0.2 eV (0.61 on average) were 25% off, and 100% had the right sign. So rev-vdW-DF2 missed our pass mark (0.2 eV and 25%, with differences under 50% off and 85% right in sign). Trends between faces are barely tested. No measured case had a halogen, a precursor or a large ligand, or was on Mo or a compound.", "That check is of clean faces. Among spectators only two values were checked, water's binding among O on Ru and CO's barrier to burning among O on Rh (with 0.44 of a layer, against the measured 0.5), and the mean absolute error was 0.18 eV (20% of the mean size) in rev-vdW-DF2, 0.33 (37%) in r²SCAN+rVV10, 0.18 (21%) in optB88-vdW and 0.27 (30%) in RPBE. These are too few for a pass.", "A lower arrangement may exist. A fragment that is no step's reactant has seldom had such a start.", "Of 161 random states and tops on covered faces, a search twice as long from another seed found one lower by over 0.1 eV for 29 (18%), by 1.12 eV at most, and only a higher one for 25. It found one for 1 of the 2 that had none.", "In 14 random cases with no spin in the narrower cells, VASP's r²SCAN+rVV10 gave the saddles' heights over their two ends within 0.008 eV of this program's on average (1.0% of their mean size), and 0.04 eV at worst."], "search": "The learned potential PET-MAD relaxed 72 starts, and then 32 changes to the lowest. Some were set aside, as it broke up (27 starts); it bonded to a spectator (22 starts). Another learned potential relaxed the lowest again. DFT relaxed 5 of the proposed structures.", "reaction": "2 SiH4(g) → SiH3SiH2* + 1.5 H2(g)", "its_energy_eV": {"clean": {"rev-vdW-DF2": -2.25, "r²SCAN+rVV10": -2.47, "optB88-vdW": -2.1, "RPBE": -1.59}}, "in_rev-vdW-DF2": {"bonded": "Si to 3 Mo; H to 2 Mo; Si to 2 Mo; H to 1 Mo", "bonded_on_the_clean_face": "Si to 3 Mo; H to 1 Mo (×2)", "bonds_to_the_slab_Å": {"Si1–Mo(s)": [2.47, 2.5, 2.65], "H3–Mo(s)": [1.87, 1.97], "Si4–Mo(s)": [2.54, 2.65], "H5–Mo(s)": [1.86]}, "own_bonds_Å": {"Si1–H2": 1.51, "Si1–H3": 1.89, "Si1–Si4": 2.83, "Si4–H5": 1.66, "Si4–H6": 1.5, "Si4–H7": 1.5}, "bader_charge_e": -0.76, "bader_charges_e": {"Si1": 0.62, "H2": -0.62, "H3": -0.42, "Si4": 1.55, "H5": -0.56, "H6": -0.66, "H7": -0.65}, "work_function_eV": {"the_layer_alone": 4.17, "with_it": 4.22}, "wavenumbers_cm-1": "128 173 176 230 291 334 369 460 501 538 569 634 669 832 951 1274 1300 1390 2055 2067 2104", "to_the_nearest_spectators_Å": ["H6–I(l) 2.96", "H5–I(l) 3.17", "Si4–I(l) 3.76"], "structure_Å": "Si1 0.00 0.00 1.84; H2 -0.26 -0.01 3.32; H3 -1.76 0.37 1.26; Si4 -0.07 2.82 2.13; H5 -0.70 4.32 1.80; H6 1.12 3.17 2.98; H7 -1.11 2.52 3.18; Mo(s) -1.64 -1.03 0.02; Mo(s) 1.09 -1.08 -0.10; Mo(s) 0.20 1.59 -0.08; Mo(s) -2.58 1.55 -0.10; Mo(s) -0.76 4.15 -0.06; I(l) 3.50 4.75 2.25; I(l) 0.13 7.34 2.32; I(l) -3.79 2.29 2.31"}, "doubts": ["Some of these results are doubtful; see the notes after them."], "notes_on_the_results": {"doubts": ["In rev-vdW-DF2 1 of 5 starts of SiH3SiH2* didn't stay as they were. The lowest of those became SiH3* + SiH2*, 0.05 eV above the given state, which may be short-lived."]}, "run_times": ["a search for a fragment's layers with the learned potential PET-MAD (74 atoms): 528 s on 16 vCPUs (AMD EPYC).", "anneals by molecular dynamics, and relaxations with a learned potential, and not DFT (70 atoms): 91 s on one shared H100.", "relaxations with a learned potential, and not DFT, 2 runs (70 to 77 atoms): 1 s each on one shared H100.", "rev-vdW-DF2 relaxation of a slab in our DFT code, 10 runs (70 to 77 atoms): 46 to 271 s each on 16 vCPUs (AMD EPYC, Intel Xeon).", "rev-vdW-DF2 single point on a slab in our DFT code, with a search for lower electronic states, 4 runs (70 to 77 atoms): 30 to 423 s each on 16 vCPUs (AMD EPYC, Intel Xeon).", "a search for a fragment's poses with the learned potential PET-MAD (71 atoms): 104 s on 16 vCPUs (AMD EPYC).", "a search for a fragment's poses among spectators with the learned potential PET-MAD (77 atoms): 387 s on 16 vCPUs (AMD EPYC).", "r²SCAN+rVV10 single point on a slab in our DFT code, with a search for lower electronic states, 2 runs (70 to 77 atoms): 304 to 316 s each on 16 vCPUs (AMD EPYC, Intel Xeon).", "optB88-vdW single point on a slab in our DFT code, with a search for lower electronic states, 2 runs (70 to 77 atoms): 111 to 159 s each on 16 vCPUs (AMD EPYC, Intel Xeon).", "RPBE single point on a slab in our DFT code, with a search for lower electronic states, 2 runs (70 to 77 atoms): 58 to 70 s each on 16 vCPUs (AMD EPYC, Intel Xeon).", "rev-vdW-DF2 force constants of an adsorbate by finite differences in our DFT code, 2 runs (77 atoms): 376 to 642 s each on 16 vCPUs (AMD EPYC, Intel Xeon)."]}